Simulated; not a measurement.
{"formula": "PbZrO3", "space_group": "Pbam", "property": "a dopant's or impurity's charge states, levels and formation energy", "of": {"defect": "interstitial Ta"}, "series": ["Guests between the atoms in PbZrO3 (Pbam)", "Ta between the atoms in different crystals"], "results": {"r²SCAN": {"method": {"name": "r²SCAN supercell at one k-point, searched from several starting structures in PBEsol, corrected for its size, and set against HSE06's band edges", "program": "VASP 6.6.1 for the supercells and the alignment of the band edges, and our DFT code for the host's permittivities, gap in HSE06 and competing phases, with our own scripts for the search, the relaxations and the size correction", "known_error": "As it's run here, against 10 measured levels of interstitials (all in Si or Ge), this method was 0.08 eV off on average, or 7% of the gap (18% at worst), where guessing mid-gap is 27% off. Any that it didn't find in the gap (2) count as at its edge. That passed our mark. As it's run here, against 33 measured levels of 4d and 5d metals on a site (21 in Si or Ge), this method was 0.18 eV off on average, or 14% of the gap (35% at worst), and mostly too high, where guessing mid-gap is 26% off. Any that it didn't find in the gap (5) count as at its edge. That passed our mark. The tests of the method as it's run here weren't blind: the calculation, and our rules for which values count, were refined after results on those cases had been seen, though nothing was fitted to them. Formation energies were checked only for 8 interstitial 3d metals in Si, and were 0.43 eV (16%) from measured ones on average, and mostly too low.", "formation_energies": "They are VASP's, and aren't shifted to our DFT code's, since no repeat in that code gave one. Only one of the host's elements is set by our DFT code's formation energy of the host. VASP's PAW files here are lighter, and on 247 binary compounds such files' formation energies differed from our DFT code's by 2% on average, but by up to 0.6 eV an ion in oxides."}, "values": {"stable_charges": null, "transition_levels": null, "formation_energy_with_fermi_level_at_valence_band_top_eV": null, "formation_energy_with_fermi_level_in_mid_gap_eV": null}}, "HSE06": {"method": {"name": "HSE06 supercell at one k-point, with the atoms relaxed from where r²SCAN left them after a search in PBEsol, and corrected for its size", "program": "Our DFT code, after the semilocal runs in VASP 6.6.1, with our own scripts for the search, the relaxations and the size correction", "known_error": "As it's run here, against 9 measured levels of interstitials (all in Si or Ge), this method was 0.13 eV off on average, or 12% of the gap (28% at worst), where guessing mid-gap is 26% off. Any that it didn't find in the gap (2) count as at its edge. That missed our pass mark, since it lacked over a fifth of the levels. It gave no value for 1 more. As it's run here, against 33 measured levels of 4d and 5d metals on a site (21 in Si or Ge), this method was 0.12 eV off on average, or 10% of the gap (32% at worst), and mostly too high, where guessing mid-gap is 26% off. Any that it didn't find in the gap (6) count as at its edge. That passed our mark. The tests of the method as it's run here weren't blind: the calculation, and our rules for which values count, were refined after results on those cases had been seen, though nothing was fitted to them."}, "values": {"stable_charges": null, "transition_levels": null}}, "DD-RSH-CAM": {"method": {"name": "DD-RSH-CAM supercell at one k-point, with the atoms relaxed from where r²SCAN left them after a search in PBEsol, and corrected for its size", "program": "Our DFT code, after the semilocal runs in VASP 6.6.1, with our own scripts for the search, the relaxations and the size correction", "known_error": "As it's run here, against 9 measured levels of interstitials (all in Si or Ge), this method was 0.23 eV off on average, or 20% of the gap (54% at worst), and mostly too high, where guessing mid-gap is 26% off. Any that it didn't find in the gap (2) count as at its edge. That missed our pass mark, since it lacked over a fifth of the levels. It gave no value for 1 more. As it's run here, against 31 measured levels of 4d and 5d metals on a site (21 in Si or Ge), this method was 0.17 eV off on average, or 13% of the gap (32% at worst), and mostly too high, where guessing mid-gap is 25% off. Any that it didn't find in the gap (6) count as at its edge. That passed our mark. It gave no value for 2 more. The tests of the method as it's run here weren't blind: the calculation, and our rules for which values count, were refined after results on those cases had been seen, though nothing was fitted to them."}, "values": {"stable_charges": null, "transition_levels": null}}}, "agreement": "No functional gave this defect settled charges or levels, so there are none to compare.", "explaining_quantities": {"about": "These are for the first supercell, and the charges that came out stable, except those whose energy is only an estimate. Each functional relaxes from the last one's structure, and stops once it's predicted to gain under 8 meV more (16 in r²SCAN, after its first step), so distances may be a few hundredths of an Å off its own minimum, or still the last one's. One k-point can split bonds that should be equal, by as much as 6% for a soft centre in a narrow gap, and so a splitting of that size doesn't show a real distortion. A guest's move off its site may be false too. Orbitals are Kohn–Sham ones at the supercell's one k-point, which misses the band edges, and count from that functional's own valence-band top with no correction for the cell's charge, so they aren't transition levels. The nearest atoms needn't all be bonded.", "host_band_edges_on_r²SCAN's_structure_with_the_mean_potentials_aligned": {"r²SCAN": {"valence_band_top_eV": 0.0, "conduction_band_bottom_eV": 3.27}, "HSE06": {"valence_band_top_eV": -0.44, "conduction_band_bottom_eV": 3.41}}, "r²SCAN": {"moments_and_shares": "within VASP's atomic spheres", "by_charge": {"+5": {"is_settled": false, "nearest_atoms_Å": {"O": [1.91, 1.92, 2.02, 2.04, 2.04]}, "largest_move_of_a_host_atom_Å": 1.02, "the_cell's_moment_μB": 0, "highest_filled_orbital": {"eV": -0.23, "percent_on_the_guest": 1}, "lowest_empty_orbital": {"eV": 3.01, "percent_on_the_guest": 42}}, "+3": {"is_settled": false, "nearest_atoms_Å": {"O": [1.91, 1.92, 1.97, 1.98]}, "largest_move_of_a_host_atom_Å": 0.97, "the_cell's_moment_μB": 0, "highest_filled_orbital": {"eV": 1.57, "percent_on_the_guest": 29}, "lowest_empty_orbital": {"eV": 3.26, "percent_on_the_guest": 43}}, "-1": {"is_settled": false, "nearest_atoms_Å": {"O": [1.95, 2.0, 2.0, 2.01]}, "largest_move_of_a_host_atom_Å": 1.27, "the_cell's_moment_μB": 0, "highest_filled_orbital": {"eV": 2.08, "percent_on_the_guest": 16}, "lowest_empty_orbital": {"eV": 3.63, "percent_on_the_guest": 24}}, "-2": {"is_settled": false, "nearest_atoms_Å": {"O": [2.02, 2.06, 2.07, 2.07]}, "largest_move_of_a_host_atom_Å": 1.23, "the_cell's_moment_μB": 1, "moment_on_the_guest_μB": 0.5, "highest_filled_orbital": {"eV": 2.73, "percent_on_the_guest": 47}, "lowest_empty_orbital": {"eV": 3.53, "percent_on_the_guest": 30}}}}, "HSE06": {"moments_and_shares": "Hirshfeld's and Voronoi's, in our DFT code", "by_charge": {"+5": {"is_settled": false, "nearest_atoms_Å": {"O": [1.9, 1.92, 2.0, 2.03, 2.04]}, "largest_move_of_a_host_atom_Å": 1.02, "the_cell's_moment_μB": 0, "highest_filled_orbital": {"eV": -0.31, "percent_on_the_guest": 1}, "lowest_empty_orbital": {"eV": 3.77, "percent_on_the_guest": 28}}, "+3": {"is_settled": false, "nearest_atoms_Å": {"O": [1.9, 1.9, 1.96, 1.97]}, "largest_move_of_a_host_atom_Å": 1.01, "the_cell's_moment_μB": 0, "highest_filled_orbital": {"eV": 1.77, "percent_on_the_guest": 23}, "lowest_empty_orbital": {"eV": 4.05, "percent_on_the_guest": 15}}, "-1": {"is_settled": false, "nearest_atoms_Å": {"O": [1.93, 1.98, 1.98, 1.98]}, "largest_move_of_a_host_atom_Å": 1.27, "the_cell's_moment_μB": 0, "highest_filled_orbital": {"eV": 2.35, "percent_on_the_guest": 12}, "lowest_empty_orbital": {"eV": 4.29, "percent_on_the_guest": 15}}, "-2": {"is_settled": false, "nearest_atoms_Å": {"O": [2.01, 2.05, 2.06, 2.06]}, "largest_move_of_a_host_atom_Å": 1.26, "the_cell's_moment_μB": 1, "moment_on_the_guest_μB": 0.56, "highest_filled_orbital": {"eV": 2.89, "percent_on_the_guest": 39}, "lowest_empty_orbital": {"eV": 4.29, "percent_on_the_guest": 14}}}}, "DD-RSH-CAM": {"moments_and_shares": "Hirshfeld's and Voronoi's, in our DFT code", "by_charge": {"+5": {"is_settled": false, "nearest_atoms_Å": {"O": [1.87, 1.91, 2.0, 2.01, 2.03]}, "largest_move_of_a_host_atom_Å": 0.99, "the_cell's_moment_μB": 0, "highest_filled_orbital": {"eV": -0.43, "percent_on_the_guest": 2}, "lowest_empty_orbital": {"eV": 4.44, "percent_on_the_guest": 28}}, "+3": {"is_settled": false, "nearest_atoms_Å": {"O": [1.89, 1.9, 1.94, 1.97]}, "largest_move_of_a_host_atom_Å": 1.06, "the_cell's_moment_μB": 0, "highest_filled_orbital": {"eV": 1.9, "percent_on_the_guest": 23}, "lowest_empty_orbital": {"eV": 4.69, "percent_on_the_guest": 18}}, "+1": {"is_settled": false, "nearest_atoms_Å": {"O": [1.9, 1.92, 1.92, 1.96]}, "largest_move_of_a_host_atom_Å": 1.27, "the_cell's_moment_μB": 0, "highest_filled_orbital": {"eV": 2.08, "percent_on_the_guest": 4}, "lowest_empty_orbital": {"eV": 4.52, "percent_on_the_guest": 22}}, "-1": {"is_settled": false, "nearest_atoms_Å": {"O": [1.92, 1.96, 1.97, 1.97]}, "largest_move_of_a_host_atom_Å": 1.29, "the_cell's_moment_μB": 0, "highest_filled_orbital": {"eV": 2.49, "percent_on_the_guest": 12}, "lowest_empty_orbital": {"eV": 4.87, "percent_on_the_guest": 15}}, "-2": {"is_settled": false, "nearest_atoms_Å": {"O": [2.01, 2.04, 2.05, 2.06]}, "largest_move_of_a_host_atom_Å": 1.27, "the_cell's_moment_μB": 1, "moment_on_the_guest_μB": 0.63, "highest_filled_orbital": {"eV": 2.95, "percent_on_the_guest": 43}, "lowest_empty_orbital": {"eV": 4.9, "percent_on_the_guest": 12}}}}}, "structure": {"host": {"relaxed_in": "r²SCAN", "relaxed_by": "our DFT code", "cell": {"a": 5.916, "b": 11.826, "c": 8.22}, "sites": [["Pb", "4g", 0.2027, 0.1301, 0], ["Pb", "4h", 0.1936, 0.1242, 0.5], ["Zr", "8i", 0.2397, 0.3762, 0.2504], ["O", "4e", 0, 0, 0.2963], ["O", "4f", 0, 0.5, 0.2687], ["O", "4g", 0.1987, 0.9032, 0], ["O", "4h", 0.2235, 0.8446, 0.5], ["O", "8i", 0.0328, 0.2382, 0.2205]], "starting_structure": "a measured one from the Crystallography Open Database"}, "defect_in_r²SCAN": {"supercell_vectors_Å": [[-5.916, 0.0, 8.22], [5.916, 0.0, 8.22], [0.0, 11.826, 0.0]], "the_16_nearest_atoms_from_the_guest_by_charge_Å": {"+5, not settled": [["O", -1.39, 1.01, -0.84], ["O", 1.39, 0.96, -0.92], ["O", -1.32, -1.52, -0.19], ["O", 0.06, 1.62, 1.24], ["O", 1.18, -1.64, -0.32], ["Pb", -0.26, -0.92, 2.49], ["Zr", -0.13, 2.83, -0.62], ["Pb", -0.34, -0.71, -2.98], ["Zr", 3.02, -0.53, -0.5], ["O", 2.81, -0.23, 1.54], ["Zr", -3.18, -0.54, -0.49], ["Zr", -0.09, -3.41, -0.46], ["O", -3.15, -0.22, 1.57], ["O", -2.79, -0.82, -2.56], ["O", 0.2, 2.94, -2.61], ["O", -0.27, -3.6, 1.62]], "+3, not settled": [["O", -1.34, -1.37, 0.1], ["O", -1.29, 1.4, -0.23], ["O", 1.45, 1.3, -0.3], ["O", 1.4, -1.4, -0.07], ["Pb", 0.26, 0.11, 2.78], ["Pb", 0.08, -0.13, -2.88], ["Zr", -3.12, -0.03, -0.13], ["Zr", 0.09, 3.15, -0.05], ["Zr", 3.16, -0.01, -0.11], ["Zr", 0.1, -3.17, -0.15], ["O", 0.34, 2.64, 1.99], ["O", -2.7, -0.34, -2.16], ["O", -0.21, -2.81, -2.19], ["O", -3.05, 0.28, 1.91], ["O", 3.08, 0.28, 1.95], ["O", -0.06, -3.28, 1.94]], "-1, not settled": [["O", -1.33, 1.35, 0.45], ["O", -1.35, -1.35, 0.56], ["O", 1.39, 1.32, 0.56], ["O", 1.33, -1.36, 0.63], ["Pb", 0.06, -0.01, -2.58], ["Zr", 3.12, -0.04, 0.72], ["Zr", -3.12, -0.07, 0.75], ["Zr", 0.01, 3.13, 0.76], ["Zr", 0.04, -3.14, 0.73], ["Pb", -0.03, 0.06, 3.26], ["O", -0.11, -3.15, -1.35], ["O", -3.26, 0.11, -1.33], ["O", 0.36, 3.33, -1.34], ["O", 3.34, -0.4, -1.35], ["O", -0.27, 2.78, 2.76], ["O", -2.92, 0.15, 2.79]], "-2, not settled": [["O", -1.42, 1.37, 0.43], ["O", -1.42, -1.38, 0.58], ["O", 1.36, 1.42, 0.65], ["O", 1.32, -1.43, 0.72], ["Pb", -0.01, 0.0, -2.59], ["Zr", 2.96, -0.03, 0.61], ["Zr", -0.06, 3.08, 0.69], ["Zr", -0.03, -3.1, 0.67], ["Zr", -3.13, -0.06, 0.67], ["Pb", -0.11, 0.07, 3.21], ["O", -0.17, -3.16, -1.41], ["O", 3.3, -0.41, -1.42], ["O", -3.33, 0.12, -1.4], ["O", 0.3, 3.34, -1.41], ["O", -0.37, 2.82, 2.71], ["O", -2.98, 0.17, 2.74]]}}}, "notes": {"on all the methods": ["The perfect crystal gains by a distortion that a defect or a carrier set off in another calculation, so it is probably unstable at 0 K. These numbers count from the undistorted form, and a state whose cell has taken up that distortion comes out too low.", "Charges from +5 to −3 were calculated, in a supercell of 80 atoms whose images lie 10.1 Å apart. There, at one mean-value k-point, away from Γ, VASP relaxed 111 defect structures with PBEsol, and then, with r²SCAN, the best at each charge that the defect held. A relaxation stops, often at its first step in the second functional, once it is predicted to gain under 4 meV more in the first or 8 meV in the second (16 after its first step), and that gain is counted. One that runs out of steps may have up to 50 meV left. The size correction (after Kumagai and Oba) uses a static permittivity of 46 to 157 by axis.", "Only its likeliest places were calculated, so a lower one may have been missed.", "A guest that takes a host atom's site, and leaves that atom between the others, can count as this defect too, but the search often misses such forms. The values aren't compared with those of the two as separate defects, which may cost less.", "Every value leaves out spin–orbit coupling, which in r²SCAN narrows the host's gap by 0.29 eV (9%). It is strong in the 5d shell of Ta, so any level or spin that involves that shell is less sure.", "The host was relaxed with its symmetry kept. On a coarser k-mesh that both codes took, VASP's gap with the supercell's PAW files differs from our DFT code's in HSE06 by +0.016 eV (+0.4%), and in DD-RSH-CAM by +0.048 eV (+1.1%). The conduction-band bottom is set by our DFT code's gap, so depths below it from VASP's cells would change by as much against VASP's own.", "DD-RSH-CAM's share of exact exchange comes from the electronic permittivity in r²SCAN, and wasn't made self-consistent. Fitted to the screening in the random-phase approximation on r²SCAN's bands, its inverse range is 1.36 Å⁻¹.", "The search can miss a lower structure. In the quickest 59 settled defects of a random sample, twelve further random starting structures at each charge that they held lowered the least energy at some Fermi level by over 0.1 eV in 8, in r²SCAN's first supercell, and by up to 1.3 eV (26% of that gap). This record's search had no such random structures.", "To scale any error here, 0.1 eV is 2.6% of this crystal's gap in HSE06. The tests and other runs of ours that the methods' notes cite mostly used earlier builds of the programs."], "on r²SCAN": ["The band edges are HSE06's, by our DFT code, 3.9 eV apart, with the top placed by VASP. Aligned by the mean electrostatic potential, HSE06's valence-band top lies 0.45 eV below r²SCAN's, and its conduction-band bottom 0.14 eV above r²SCAN's, whose gap is 3.27 eV with the supercell's settings. Unless it is said below, a deep level stays put while those edges move, so its depth changes by that edge's shift.", "The defect's levels aren't settled, since at a charge of +5 and −3 a rearrangement reached the far half of the cell. Started from the same rearrangement, the perfect supercell gains nothing that matters in PBEsol, so the rearrangement is the defect's own, and reaches too far for this cell.", "The study goes on without counting those runs of the defect, so none of the numbers below is settled. As the Fermi level rises through the gap, the defect's charge goes from +5 to +3, then −1, then −2. (+5/+3) lies 2.39 eV above the valence-band top and 1.47 eV below the conduction-band bottom. It takes more than one electron at once (negative U), and there the charge +4 lies 0.11 eV higher. (+3/−1) lies 3.07 eV above the valence-band top and 0.79 eV below the conduction-band bottom. It takes more than one electron at once (negative U), and there the charge +2 lies 0.24 eV higher, +1 lies 0.02 eV higher and 0 lies 0.07 eV higher. (−1/−2) lies 3.80 eV above the valence-band top and 0.06 eV below the conduction-band bottom.", "At a charge of +3, it has 4 O at 1.91 to 1.98 Å, and 2 Pb atoms have moved 0.8 to 1.0 Å away from it. At a charge of +5, it has 5 O at 1.91 to 2.04 Å, and one Pb atom has moved 1.0 Å away from it. At a charge of −1, it has 4 O at 1.95 to 2.01 Å, and one Pb atom has moved 1.3 Å away from it. At a charge of −2, with one unpaired electron and 55% of the atoms' spin on one Ta, it has 4 O at 2.02 to 2.07 Å, and one Pb atom has moved 1.2 Å away from it.", "Formation energy, not settled: 4.54 eV with the Fermi level in mid-gap (−5.10 eV at the valence-band top and 8.04 eV at the conduction-band bottom), under the conditions of growth that favour the defect most, with a chemical potential, counted from the element at 0 K, of −5.25 eV for Ta, in equilibrium with elemental Pb, solid PbO from the Materials Project, solid Pb₄Zr₂Ta₂O₁₃ (structure by analogy) and solid ZrO₂ from the Materials Project. Where the energy is below zero, the defect would form until it had moved the Fermi level. These energies put the crystal 34 meV per atom above its competing phases of other formulas, so it is taken as level with them, which narrows the chemical potentials' range or fixes them.", "At a charge of +3 the defect can capture a hole from the valence-band top, which frees 2.28 eV. Its luminescence isn't settled, since its levels aren't, so these numbers are only for information. The atoms then move, by 4.2 amu^½ Å in mass-weighted distance, and give 0.74 eV to phonons, so the emission peaks at 1.54 eV. Of that relaxation, 0.26 eV is the correction for the cell's size, mostly for the ions' polarisation beyond it. The motion and its forces are only those within the cell. By the forces that set off that motion, the phonons' mean energy is 42 meV, and so the Huang–Rhys factor is 17. That makes the band 0.41 eV wide at half its height in the cold, and 0.51 eV at 300 K. The two states' parabolas cross 0.81 eV up, which is the classical barrier to capture without light. Any error in HSE06's gap passes into these energies. This capture is at the level (+4/+3), 2.28 eV above the valence-band top and 1.58 eV below the conduction-band bottom. That isn't among the levels above, since the state at a charge of +4 misses being stable by 0.11 eV where it comes nearest. In that state, with one unpaired electron and 40% of the atoms' spin on one Ta, it has 4 O at 1.91 to 1.96 Å, and 2 Pb atoms have moved 0.9 Å away from it.", "At a charge of +5, +4, +1, −1 and −3 at least one starting structure didn't settle, or moved atoms too far out for this cell, and is left out. Where Ta has a partly filled d or f shell, its levels are less sure, since r²SCAN misplaces such a shell. That near the conduction-band bottom, and at so high a charge, (−1/−2) may not lie in the gap at all, given the error of the correction for the cell's size. At a charge of +5 the correction for the cell's size is 1.1 eV. It takes the charge as a point, and hasn't been tested here at so high a charge, so what rests on that state is less sure than usual.", "These further numbers aren't settled. States at a charge of +5 and −3 aren't counted, since a rearrangement reached the far half of the cell. If they are counted, then by r²SCAN's own states, at +5, +4, +3, +2, +1, 0, −1, −2 and −3, (+5/+3) lies 1.41 eV below the conduction-band bottom, and (−1/−3) lies 0.33 eV below the conduction-band bottom. The formation energy in mid-gap is then 4.43 eV, under the conditions of growth that favour the defect most.", "The chemical potentials rest on energies at 0 K in r²SCAN, by our DFT code, of the elements, the host and any competing phases, each relaxed within its symmetry and searched for lower magnetic states in small cells. Those phases were picked from lists of known and predicted crystals by earlier calculations and learned potentials' estimates, so one may have been missed. Unmeasured cells that seem to be only the host with a little of the guest weren't counted.", "The potentials depend on a compound of which our lists have no measured structure. If it isn't really so stable, the defect would usually cost less.", "Only the nearest neighbours are listed, so longer bonds may be left out."], "on HSE06": ["The defect's levels aren't settled, since at a charge of +5 and −3 a rearrangement reached the far half of the cell. Started from the same rearrangement, the perfect supercell gains nothing that matters in PBEsol, so the rearrangement is the defect's own, and reaches too far for this cell. The study goes on without counting those runs of the defect, so none of the numbers below is settled.", "Our DFT code then relaxed the perfect cell and eleven of the defect's structures in HSE06, on the same lattice. The perfect cell's atoms moved by up to 0.05 Å, which gained 0.08 eV, and the defect's structures were given the same moves beforehand. The valence-band top and the gap of 3.92 eV are HSE06's by our DFT code for the crystal's own cell, whose atoms were relaxed likewise, but on a k-mesh and with its symmetry kept. That widened the gap by 0.07 eV.", "At each structure's end our DFT code searched for a lower electronic state, with the net spin free. The atoms were held in that search, so it can miss a state that is lower only once they have moved. For the states that count it found none more than 0.03 eV lower.", "As the Fermi level rises through the gap, the defect's charge goes from +5 to +3, then −1, then −2. (+5/+3) lies 2.44 eV above the valence-band top and 1.48 eV below the conduction-band bottom. It takes more than one electron at once (negative U), and there the charge +4 lies 0.13 eV higher. (+3/−1) lies 3.11 eV above the valence-band top and 0.81 eV below the conduction-band bottom. It takes more than one electron at once (negative U), and there the charge +2 lies 0.33 eV higher, +1 lies 0.02 eV higher and 0 lies 0.09 eV higher. (−1/−2) lies 3.89 eV above the valence-band top and 0.04 eV below the conduction-band bottom.", "Counting from the valence-band top, the study from r²SCAN's energies, in HSE06's gap of 3.85 eV on r²SCAN's structure, has (+5/+3) at 2.39 eV; (+3/−1) at 3.07 eV; (−1/−2) at 3.80 eV.", "At a charge of +3, it has 4 O at 1.90 to 1.97 Å, and 2 Pb atoms have moved 0.8 to 1.0 Å away from it. At a charge of +5, it has 5 O at 1.90 to 2.04 Å, and one Pb atom has moved 1.0 Å away from it. At a charge of −1, it has 4 O at 1.93 to 1.98 Å, and one Pb atom has moved 1.3 Å away from it. At a charge of −2, with one unpaired electron and 50% of the atoms' spin on one Ta, it has 4 O at 2.01 to 2.06 Å, and one Pb atom has moved 1.3 Å away from it.", "The defect's own relaxation in HSE06 gained 0.14 eV at +5, 0.06 eV at +4, 0.09 eV at +3, 0.06 eV at +2, 0.12 eV at +1, 0.09 eV at 0, 0.10 eV at −1, 0.08 eV at −2 and 0.08 eV at −3.", "At a charge of +3 the defect can capture a hole from the valence-band top, which frees 2.31 eV. Its luminescence isn't settled, since its levels aren't, so these numbers are only for information. The atoms then move, by 5.2 amu^½ Å in mass-weighted distance, and give 0.84 eV to phonons, so the emission peaks at 1.47 eV. Of that relaxation, 0.26 eV is the correction for the cell's size, mostly for the ions' polarisation beyond it. The motion and its forces are only those within the cell. By the forces that set off that motion, the phonons' mean energy is 41 meV, and so the Huang–Rhys factor is 20. That makes the band 0.44 eV wide at half its height in the cold, and 0.54 eV at 300 K. The two states' parabolas cross 0.65 eV up, which is the classical barrier to capture without light. Any error in HSE06's gap passes into these energies. This capture is at the level (+4/+3), 2.31 eV above the valence-band top and 1.62 eV below the conduction-band bottom. That isn't among the levels above, since the state at a charge of +4 misses being stable by 0.13 eV where it comes nearest. In that state, with one unpaired electron and 37% of the atoms' spin on one Ta, it has 4 O at 1.90 to 1.96 Å, and 2 Pb atoms have moved 0.9 Å away from it.", "At a charge of +5, +4, +1, −1 and −3 at least one starting structure didn't settle, or moved atoms too far out for this cell, and is left out. Where Ta has a partly filled d or f shell, its levels are less sure, since its starting structures and spins come from semilocal functionals, and a hybrid too can misplace such a shell. That near the conduction-band bottom, and at so high a charge, (−1/−2) may not lie in the gap at all, given the error of the correction for the cell's size. At a charge of +5 the correction for the cell's size is 0.5 eV. It takes the charge as a point, and hasn't been tested here at so high a charge, so what rests on that state is less sure than usual.", "These further numbers aren't settled. States at a charge of +5 and −3 aren't counted, since a rearrangement reached the far half of the cell before the hybrid's own relaxation. If they are counted, then by HSE06's own states, at +5, +4, +3, +2, +1, 0, −1, −2 and −3, (+5/+3) lies 1.28 eV below the conduction-band bottom, and (−1/−3) lies 0.31 eV below the conduction-band bottom.", "Only the nearest neighbours are listed, so longer bonds may be left out."], "on DD-RSH-CAM": ["The defect's levels aren't settled, since at a charge of +5 and −3 a rearrangement reached the far half of the cell. Started from the same rearrangement, the perfect supercell gains nothing that matters in PBEsol, so the rearrangement is the defect's own, and reaches too far for this cell. The study goes on without counting those runs of the defect, so none of the numbers below is settled.", "Our DFT code then relaxed the perfect cell and eleven of the defect's structures in DD-RSH-CAM, on the same lattice. The perfect cell's atoms moved by up to 0.17 Å, which gained 0.35 eV, and the defect's structures were given the same moves beforehand. The valence-band top and the gap of 4.42 eV are DD-RSH-CAM's by our DFT code for the crystal's own cell, whose atoms were relaxed likewise, but on a k-mesh and with its symmetry kept. That widened the gap by 0.08 eV. DD-RSH-CAM's share of exact exchange falls from 100% at short range to 18% at long range, which is the inverse of the crystal's electronic permittivity, and is half way between at 0.4 Å. Where a band edge is made of d levels whose shell isn't full, DD-RSH-CAM's gap can be far too wide: by 1 to 3 eV in the monoxides from MnO to NiO (Liu et al., 2020, J. Phys.: Condens. Matter 32, 015502). In our tests it is 0.7 eV too wide in TiO₂, whose shell is empty, and in LiCoO₂, whose cobalt has no moment, it is 6.5 eV where HSE06 gives 4.2.", "At each structure's end our DFT code searched for a lower electronic state, with the net spin free. The atoms were held in that search, so it can miss a state that is lower only once they have moved. For the states that count it found none more than 0.03 eV lower.", "Its levels in DD-RSH-CAM aren't settled, since the perfect crystal itself gains 0.32 eV in that hybrid, on r²SCAN's lattice, by the distortion that the defect sets off.", "Counting from the valence-band top, the study from r²SCAN's energies, in HSE06's gap of 3.9 eV, has (+5/+3) at 2.39 eV; (+3/−1) at 3.07 eV; (−1/−2) at 3.80 eV. That puts (+5/+3) 1.47 eV, (+3/−1) 0.79 eV and (−1/−2) 0.06 eV below HSE06's conduction-band bottom.", "These further numbers aren't settled. States at a charge of +5 and −3 aren't counted, since a rearrangement reached the far half of the cell before the hybrid's own relaxation. If they are counted, then by DD-RSH-CAM's own states, at +5, +4, +3, +2, +1, 0, −1, −2 and −3, (+5/+3) lies 1.52 eV below the conduction-band bottom, (+3/+1) lies 0.94 eV below the conduction-band bottom, (+1/−1) lies 0.91 eV below the conduction-band bottom and (−1/−3) lies 0.36 eV below the conduction-band bottom."]}, "run_times": ["HSE06 single point, with a search for lower states, in our DFT code (80 atoms): 17 s on one H100.", "HSE06 relaxation, with a search for lower states, in our DFT code (80 atoms): 17 s on one H200.", "HSE06 band edges of the host in our DFT code (40 atoms): 43 s on 16 vCPUs (AMD EPYC).", "HSE06 relaxation of the host's own cell in our DFT code (40 atoms): 519 s on 8 vCPUs (Intel Xeon).", "HSE06 band edges of the host in our DFT code (40 atoms): 272 s on 8 vCPUs (Intel Xeon).", "HSE06 relaxation, with a search for lower states, in our DFT code, 12 runs (80 to 81 atoms): 1,122 to 6,507 s each on 8 vCPUs (AMD EPYC, Intel Xeon).", "DD-RSH-CAM single point, with a search for lower states, in our DFT code (80 atoms): 790 s on 8 vCPUs (AMD EPYC).", "DD-RSH-CAM relaxation, with a search for lower states, in our DFT code, 13 runs (80 to 81 atoms): 965 to 9,744 s each on 8 vCPUs (AMD EPYC, Intel Xeon).", "DD-RSH-CAM band edges of the host in our DFT code (40 atoms): 105 s on 16 vCPUs (AMD EPYC).", "DD-RSH-CAM relaxation of the host's own cell in our DFT code (40 atoms): 431 s on 8 vCPUs (AMD EPYC).", "DD-RSH-CAM band edges of the host in our DFT code (40 atoms): 444 s on 8 vCPUs (Intel Xeon).", "HSE06 single point, with a search for lower states, in our DFT code (81 atoms): 669 s on 8 vCPUs (AMD EPYC)."]}